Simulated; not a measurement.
{"formula": "BaHo2O4", "space_group": "Pnma", "property": "dielectric response", "method": {"name": "r²SCAN perturbation theory, at 0 K", "program": "our DFT code", "known_error": "In our tests against measurements, in r²SCAN, electronic permittivities of main-group and closed-shell compounds were typically 4% too high (65 crystals), and static ones under 20 were 4% off (85, mostly measured at room temperature); in oxides with 4f in the core, three electronic ones were within 7% and four static ones under 30 were 1 to 22% off."}, "notes": ["The indices and the reflectance, at normal incidence, hold well below the gap and above the vibrations, and the polarisability is by Clausius and Mossotti's relation. A single permittivity is a mean over directions, and the single index and the reflectance follow from the mean electronic permittivity. The principal indices are listed lowest first, and the birefringence is their spread.", "Tensors have x along a and y in the plane of a and b, and a Born tensor is that of the atom at its site's listed position, with a row for each direction of the field. An element's sites are numbered in the structure's order.", "The listed frequencies are harmonic, at Γ and transverse, with each degenerate set given once. Stability away from Γ wasn't calculated.", "The remaining notes are on the crystal's structure and ground state.", "Ho is calculated as trivalent, with its 4f electrons held in the core, so their moment and levels are left out. Its PAW file is pslibrary's, regenerated with an added f projector that was set by agreement with VASP.", "The gap in r²SCAN is usually too narrow, but the 4f levels that are left out, above all Pr's and Tb's, can really lie inside a wide gap, and make the real one narrower still."], "caution": "The crystal's structure or ground state is in some doubt; see the notes after the results.", "structure": {"cell": {"a": 10.371, "b": 3.432, "c": 12.053}, "sites": [["Ba", "4c", 0.2469, 0.25, 0.1492], ["Ho", "4c", 0.0736, 0.25, 0.3891], ["Ho", "4c", 0.0779, 0.25, 0.8913], ["O", "4c", 0.0701, 0.25, 0.5742], ["O", "4c", 0.2905, 0.25, 0.8423], ["O", "4c", 0.385, 0.25, 0.518], ["O", "4c", 0.4813, 0.25, 0.2828]], "relaxed_in": "r²SCAN", "starting_structure": "a calculated one from the Materials Project"}, "values": {"static_permittivity": 17.7, "electronic_permittivity": 4.03, "ionic_permittivity": 13.7, "refractive_index": 2.01, "principal_refractive_indices": [1.995, 2.0, 2.025], "birefringence": 0.03, "reflectance_below_the_gap": 0.112, "electronic_polarisability_Å3_per_formula_unit": 12.9, "static_permittivity_tensor": [[17.1, 0, 0], [0, 18.9, 0], [0, 0, 17.2]], "electronic_permittivity_tensor": [[3.98, 0, 0], [0, 4.1, 0], [0, 0, 4.0]], "born_charges_e": [{"site": "Ba", "mean": 2.68, "tensor": [[2.91, 0, 0.1], [0, 2.55, 0], [0.08, 0, 2.59]]}, {"site": "Ho1", "mean": 3.82, "tensor": [[3.52, 0, -0.13], [0, 4.0, 0], [-0.14, 0, 3.95]]}, {"site": "Ho2", "mean": 3.77, "tensor": [[3.59, 0, -0.22], [0, 4.14, 0], [-0.15, 0, 3.58]]}, {"site": "O1", "mean": -2.59, "tensor": [[-2.5, 0, -0.14], [0, -2.75, 0], [0.02, 0, -2.51]]}, {"site": "O2", "mean": -2.56, "tensor": [[-2.93, 0, -0.09], [0, -2.68, 0], [-0.08, 0, -2.08]]}, {"site": "O3", "mean": -2.57, "tensor": [[-2.41, 0, 0.11], [0, -2.74, 0], [0.12, 0, -2.55]]}, {"site": "O4", "mean": -2.56, "tensor": [[-2.17, 0, 0.28], [0, -2.51, 0], [0.4, 0, -2.99]]}], "infrared_active_frequencies_cm-1": [68, 68, 73, 78, 86, 97, 120, 124, 140, 149, 170, 176, 215, 235, 245, 251, 263, 281, 281, 289, 329, 345, 363, 379, 383, 421, 461, 471, 542, 542, 572, 575], "permittivity_that_each_adds": [0.05, 0.0, 0.0, 0.15, 0.02, 0.0, 0.05, 0.5, 0.4, 0.86, 0.01, 0.04, 0.1, 0.67, 0.18, 4.82, 2.98, 0.02, 2.29, 0.02, 0.01, 0.0, 0.0, 0.35, 0.04, 0.13, 0.01, 0.01, 0.0, 0.0, 0.0, 0.0], "other_optical_frequencies_cm-1": [51, 64, 67, 69, 69, 77, 79, 84, 92, 92, 94, 101, 101, 114, 129, 153, 160, 167, 172, 185, 186, 214, 240, 266, 272, 274, 289, 297, 315, 323, 326, 328, 332, 343, 359, 376, 377, 384, 384, 388, 390, 413, 430, 433, 480, 486, 546, 576, 581], "highest_polar_longitudinal_frequency_cm-1": 582}, "ground_state": {"method": "r²SCAN", "program": "our DFT code", "energy_above_hull_meV_per_atom": 0, "magnetic_order_without_4f_moments": "none"}, "notes_on_the_results": {"notes": ["Of the 13.7 that the ions add to the mean permittivity, 4.82 comes from the vibration at 251 cm⁻¹ (kinetic energy 88% O and 11% Ho), 2.98 from that at 263 cm⁻¹ (83% O and 17% Ho) and 2.29 from that at 281 cm⁻¹ (90% O). The lowest vibration that adds 0.1 or more is at 78 cm⁻¹ (81% Ho and 13% O), and adds 0.15. The polar vibrations' mean frequency, weighted by what each adds and taken over inverse squares, is 216 cm⁻¹.", "The lowest optical vibration's kinetic energy is 59% Ho and 35% Ba, and the highest one's 98% O.", "The structure's symmetry forbids piezoelectricity.", "The remaining notes are on the crystal's structure and ground state.", "Learned potentials relaxed some other structures of this formula and put them higher, and DFT didn't calculate them, so one may still be lower."]}, "run_times": {"this_property": ["Our DFT code, r²SCAN DFPT Γ-point phonons, permittivity and Born charges with their ground state (28 atoms, 24 k-points, 24-point k-mesh for the field's response in a reduced basis): 13 min on 16 vCPUs (AMD EPYC)."]}}